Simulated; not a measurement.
{"formula": "Y2IrAl8", "space_group": "P4/mmm", "property": "Mössbauer parameters", "of": {"nucleus": "193Ir"}, "method": {"name": "r²SCAN", "program": "dft", "known_error": "These runs use's own PAW data, which differ from the ground state's."}, "notes": ["Spin–orbit coupling is left out, which can move the gradients at and beside Ir. In our tests it moved some heavy elements' by next to nothing, and Bi's in Bi₂Se₃ by over half."], "values": {"sites": {"Ir": {"isomer_shift_mm_per_s": 0.7, "quadrupole_splitting_mm_per_s": 0.55, "Vzz_1e21_V_per_m2": 3.54, "asymmetry": 0, "Vzz_axis": "along c"}}}, "structure": {"cell": {"a": 4.267, "c": 11.155}, "sites": [["Y", "2g", 0, 0, 0.3091], ["Ir", "1a", 0, 0, 0], ["Al", "2e", 0, 0.5, 0.5], ["Al", "2h", 0.5, 0.5, 0.3058], ["Al", "4i", 0, 0.5, 0.1205]], "relaxed_in": "r²SCAN", "starting_structure": "a calculated one from the Open Quantum Materials Database"}, "ground_state": {"method": "r²SCAN", "program": "dft", "energy_above_hull_meV_per_atom": 25, "magnetic_order": "none"}, "notes_on_the_results": {"notes": ["The parameters are for atoms at rest. Velocities are for the γ ray of 73 keV. The splitting has the sign of eQVzz, for the ground level's tabulated quadrupole moment Q of +751 mb (Stone, IAEA, INDC(NDS)-0833, 2021).", "By Löwdin's projections in the DFT code, Ir's d orbitals hold 8.23 electrons, and dxy + dx²−y² − (dxz + dyz)/2 − dz² is 0.00, with z along the axis of Vzz. These counts move charge from anions to cations, so they compare only between sites with like neighbours, and to about 0.03 electron. A positive imbalance makes Vzz more positive, but uneven p orbitals, which aren't counted, often outweigh it.", "The isomer shift is against Ir metal, from the density at the nucleus by a straight line that is fitted to the measured shifts of 7 sites. So few sites make the known error itself unsure, and five of them are complex ions, which we calculated in salts of our own choice."]}, "run_times": {"this_property": ["r²SCAN single point with electric field gradients (11 atoms, 968 k-points): 34 s on 4 vCPUs (Intel Xeon).", "r²SCAN single point with electric field gradients on a coarser k-mesh as a check (11 atoms, 432 k-points): 9 s on 4 vCPUs (Intel Xeon).", "r²SCAN single point (11 atoms, 432 k-points): 14 s on 4 vCPUs (AMD EPYC).", "Together these used 3.8 vCPU-minutes."]}}